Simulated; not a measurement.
{"material": "amorphous SiO₂/largely crystalline HfO₂ with an oxide layer of 75% Sr and 25% Al", "family": "dipole layers between amorphous silica and largely crystalline hafnia", "design": {"dopant": "Al", "codopant": "Sr", "share": 75}, "added_cations_1e14_per_cm2": {"Al": 1.81, "Sr": 5.44}, "method": "Learned potentials made this structure. NEP89 quenched the two films, and PET-MAD relaxed them, and then, with every mass set to 25 u, melted the middle of the stack at 5000 K, held it at 3200 K for 4.5 ps, cooled it to 1400 K in 9 ps and then to 100 K, and relaxed it. r²SCAN at 500 eV (PAW, Γ point, dipole correction) then relaxed it for up to 12 steps, towards 0.12 eV/Å. Atoms tagged 0 stayed where the potentials put them, and those tagged 2 moved as one body. The undoped stacks' and crystalline oxides' values were calculated beforehand in the DFT code, with the same PAW files. A threshold shift is the vacuum step of a blank, which is the same stack with a layer of HfO₂, less this stack's.", "check_against_measurements": "This method missed its check: for six elements, differences between mean shifts were 0.32 V off, where 0.25 was allowed and predicting no change gives 0.44. That supports a large change's direction, and not its size. The other quantities are unchecked. Measured with Al alone, in other stacks: +40 mV for each 10¹⁴/cm² (Suarez-Segovia et al., IEEE Electron Device Letters), and +0.12 V for 0.56 nm of its oxide (Zheng et al., IEEE Transactions on Electron Devices, 2022). Measured with Sr alone, in other stacks: the most negative of five caps of unknown dose (Kirsch et al., Applied Physics Letters, 2008), whose shifts were 0.25 to 0.6 V in size (Sivasubramani et al., VLSI Symposium 2007).", "limits": "There is no silicon channel, gate metal or fixed charge, and the layer was put at the interface by hand. The potentials have no explicit long-range electrostatics. PET-MAD's energies favour large dipoles more than r²SCAN's do, so it probably exaggerates differences between layers. The slab's free faces can set its gap. The melt's height is fixed by an assumed volume for each oxide, which the added thickness mostly repeats.", "note": "This is one small glass. Its step scatters from glass to glass by 0.6 to 1.2 V, depending on the layer, so only the mean of many is a prediction. A state's shares are as the DFT code divides it among the atoms, and another division would give other shares.", "zero_of_the_shifts": "The blank only adds HfO₂ to HfO₂, which should shift nothing, yet its vacuum step lies 0.26 ± 0.05 V from that of the stack with no layer, for an unknown cause. So the zero of these shifts is unsure by about that much, and those from the blank were mostly more negative than the measured ones.", "threshold_shift_of_all_cells_V": {"mean": -0.864, "standard_error": 0.083, "cells": 128, "mean_from_the_stack_with_no_layer": -0.599}, "r2SCAN": {"vacuum_step_hafnia_less_silica_eV": 1.467, "slab_gap_eV": 2.71, "highest_filled_state_shares": {"O": 0.93, "Si": 0.0, "Hf": 0.03, "Sr": 0.03, "Al": 0.0}, "lowest_empty_state_shares": {"O": 0.65, "Si": 0.31, "Hf": 0.0, "Sr": 0.04, "Al": 0.0}, "threshold_shift_V": -2.987, "largest_force_left_eV_per_angstrom": 0.396, "dopants": {"Al": {"effective_coordination_number": 3.98, "oxygen_bond_angstrom": 1.745, "share_of_its_oxygens_on_Si": 0.62, "share_of_its_oxygens_on_Hf": 0.38}, "Sr": {"effective_coordination_number": 5.09, "oxygen_bond_angstrom": 2.508, "share_of_its_oxygens_on_Si": 0.62, "share_of_its_oxygens_on_Hf": 0.46}}, "Si_O_Si_bridges": 42, "oxygens_on_one_Si": 12, "O_O_bonds": 0}, "structure_from_the_learned_potentials": {"cell_angstrom": [10.5, 10.5, 29.0], "elements": "O Si O Si O O O Si O O Si Si O O Si Si O Si O Si O O O O O O Si O O Si Si O Si O O O O O O O O O Si O Si Si Si Si O O O O O O O O Si Si O O O O Si Si O O Si O O O O Si O O Hf O Hf O O O O O O O Hf Hf O Hf O O O O O O O O O O O Hf O Hf O O O Hf Hf O Hf O Hf O O O O Hf O O O O O Hf Hf Hf O Hf O Hf O O O O O Hf Hf O Hf Hf Hf O Hf O Hf O O Sr Al Sr Sr O O Al O O O O Sr Sr O Sr O", "tags": "10011010111001110001011000111001110010000001100101111000100010110011111012112111111111122212211122222221211122212221212122211111222121122221112211111111111111111", "positions_angstrom": [[7.31, 0.672, 13.646], [8.084, 5.656, 6.682], [2.458, 1.23, 7.878], [10.433, 4.0, 16.082], [4.106, 6.214, 9.987], [4.621, 7.228, 5.587], [2.586, 2.879, 9.932], [8.967, 0.831, 7.266], [3.194, 4.595, 11.899], [4.629, 6.776, 12.486], [3.071, 3.026, 11.499], [7.81, 8.662, 6.884], [7.625, 8.585, 8.517], [8.274, 6.889, 10.634], [4.391, 5.578, 11.409], [6.648, 9.203, 9.733], [8.011, 5.58, 8.311], [2.859, 3.557, 5.849], [8.404, 7.239, 6.355], [9.64, 5.754, 13.936], [5.014, 1.647, 7.325], [8.708, 4.626, 13.151], [7.375, 2.878, 11.8], [6.356, 9.006, 6.252], [0.539, 3.223, 8.047], [4.599, 8.04, 8.051], [5.946, 3.055, 11.078], [9.154, 4.468, 10.458], [10.153, 6.794, 12.803], [5.016, 5.669, 6.001], [3.93, 6.607, 8.477], [5.886, 9.055, 13.06], [1.252, 7.33, 9.423], [9.946, 2.498, 12.017], [9.648, 1.973, 6.318], [4.716, 5.544, 7.579], [0.896, 0.624, 10.7], [10.43, 6.488, 9.035], [6.643, 5.344, 5.917], [5.637, 10.237, 8.84], [2.336, 6.854, 8.235], [2.965, 3.714, 7.461], [6.07, 1.26, 8.472], [4.579, 2.389, 11.72], [4.848, 8.361, 12.051], [10.417, 3.417, 6.528], [4.815, 8.59, 6.521], [0.635, 1.391, 12.198], [9.85, 0.458, 8.561], [9.73, 9.202, 10.887], [8.318, 8.754, 13.038], [2.03, 2.234, 12.395], [1.779, 7.348, 10.896], [3.967, 4.629, 5.254], [7.546, 1.38, 7.825], [0.984, 8.976, 9.126], [7.263, 9.936, 12.675], [3.644, 0.997, 6.736], [3.87, 9.921, 6.306], [9.304, 4.615, 6.297], [5.702, 4.654, 11.153], [1.226, 3.705, 5.546], [8.982, 5.877, 9.605], [8.83, 3.651, 11.827], [8.76, 9.914, 6.479], [3.258, 1.998, 5.49], [10.476, 10.073, 9.797], [5.54, 8.312, 10.531], [5.99, 2.362, 9.626], [8.963, 6.578, 15.163], [7.24, 10.112, 10.97], [2.073, 2.758, 8.413], [3.185, 4.816, 17.922], [3.282, 9.007, 21.924], [8.486, 3.517, 18.333], [0.282, 4.896, 14.739], [1.529, 7.893, 22.209], [10.324, 4.781, 17.553], [3.245, 9.985, 18.065], [1.437, 5.043, 19.713], [10.45, 10.069, 18.086], [8.927, 9.024, 16.304], [5.087, 2.343, 20.025], [3.084, 7.451, 18.163], [3.38, 0.938, 19.622], [3.28, 6.108, 19.613], [6.737, 10.012, 17.964], [10.28, 10.48, 23.312], [8.529, 4.077, 23.738], [5.028, 4.077, 23.746], [10.258, 2.266, 18.225], [8.531, 1.271, 23.687], [1.532, 9.331, 23.736], [5.033, 7.57, 19.967], [3.323, 2.278, 18.11], [1.43, 7.617, 20.106], [10.279, 9.007, 21.923], [8.528, 9.329, 23.738], [5.029, 6.52, 23.689], [3.281, 5.227, 23.314], [10.277, 1.23, 21.728], [3.282, 10.476, 23.315], [1.526, 6.521, 23.681], [8.668, 5.062, 19.716], [1.526, 1.273, 23.685], [10.323, 0.926, 19.68], [10.289, 6.235, 19.589], [10.296, 7.485, 17.946], [6.78, 10.478, 23.314], [3.282, 3.757, 21.923], [8.528, 2.642, 22.212], [8.521, 10.392, 19.785], [6.776, 3.758, 21.925], [3.281, 1.23, 21.732], [5.03, 9.328, 23.742], [1.649, 3.449, 18.315], [6.774, 6.481, 21.732], [5.052, 10.306, 19.81], [6.777, 9.009, 21.922], [1.564, 2.346, 20.071], [10.279, 6.479, 21.728], [8.528, 7.892, 22.212], [6.778, 5.226, 23.316], [1.595, 8.902, 18.531], [6.89, 4.768, 18.022], [8.472, 8.939, 18.356], [8.617, 7.632, 20.049], [5.012, 8.772, 18.209], [1.532, 4.079, 23.738], [3.281, 6.48, 21.731], [5.033, 1.271, 23.691], [6.832, 2.25, 17.911], [8.531, 6.518, 23.682], [5.045, 3.647, 18.022], [6.805, 6.171, 19.54], [10.281, 3.755, 21.923], [5.03, 7.89, 22.213], [1.531, 2.641, 22.211], [10.28, 5.227, 23.311], [6.943, 7.522, 18.071], [6.711, 0.976, 19.551], [3.527, 9.227, 12.032], [5.029, 2.64, 22.215], [6.778, 1.232, 21.731], [8.44, 2.404, 20.058], [10.359, 0.761, 15.887], [10.078, 7.675, 16.137], [6.808, 2.619, 15.096], [3.192, 9.885, 9.82], [5.026, 5.077, 19.637], [1.226, 3.053, 16.261], [9.118, 7.846, 11.798], [0.466, 0.387, 13.407], [9.006, 3.193, 16.028], [1.172, 7.95, 15.517], [5.085, 3.856, 16.096], [3.267, 6.372, 16.008], [1.424, 8.58, 13.09], [1.591, 10.316, 19.982], [6.951, 8.136, 15.283], [4.874, 8.123, 16.339]]}, "structure_after_r2SCAN": {"cell_angstrom": [10.5, 10.5, 29.0], "elements": "O Si O Si O O O Si O O Si Si O O Si Si O Si O Si O O O O O O Si O O Si Si O Si O O O O O O O O O Si O Si Si Si Si O O O O O O O O Si Si O O O O Si Si O O Si O O O O Si O O Hf O Hf O O O O O O O Hf Hf O Hf O O O O O O O O O O O Hf O Hf O O O Hf Hf O Hf O Hf O O O O Hf O O O O O Hf Hf Hf O Hf O Hf O O O O O Hf Hf O Hf Hf Hf O Hf O Hf O O Sr Al Sr Sr O O Al O O O O Sr Sr O Sr O", "tags": "10011010111001110001011000111001110010000001100101111000100010110011111012112111111111122212211122222221211122212221212122211111222121122221112211111111111111111", "positions_angstrom": [[7.636, 0.575, 13.528], [8.084, 5.656, 6.682], [2.458, 1.23, 7.878], [10.27, 3.632, 15.602], [4.143, 6.158, 9.966], [4.621, 7.228, 5.587], [2.595, 2.924, 9.925], [8.967, 0.831, 7.266], [3.242, 4.595, 11.92], [4.693, 6.788, 12.463], [3.085, 3.025, 11.499], [7.81, 8.662, 6.884], [7.625, 8.585, 8.517], [8.343, 6.766, 10.647], [4.442, 5.574, 11.406], [6.661, 9.206, 9.727], [8.011, 5.58, 8.311], [2.859, 3.557, 5.849], [8.404, 7.239, 6.355], [9.742, 5.573, 13.617], [5.014, 1.647, 7.325], [8.766, 4.569, 12.789], [7.405, 2.74, 11.631], [6.356, 9.006, 6.252], [0.539, 3.223, 8.047], [4.599, 8.04, 8.051], [5.949, 3.041, 11.033], [9.195, 4.292, 10.221], [10.346, 6.719, 12.638], [5.016, 5.669, 6.001], [3.93, 6.607, 8.477], [5.971, 9.067, 13.032], [1.256, 7.342, 9.412], [9.971, 2.35, 11.845], [9.648, 1.973, 6.318], [4.716, 5.544, 7.579], [0.989, 0.605, 10.598], [10.43, 6.488, 9.035], [6.643, 5.344, 5.917], [5.637, 10.237, 8.84], [2.336, 6.854, 8.235], [2.965, 3.714, 7.461], [6.07, 1.26, 8.472], [4.593, 2.375, 11.691], [4.918, 8.385, 12.037], [10.417, 3.417, 6.528], [4.815, 8.59, 6.521], [0.693, 1.309, 12.107], [9.85, 0.458, 8.561], [9.708, 9.193, 10.816], [8.353, 8.569, 12.932], [2.037, 2.217, 12.366], [1.874, 7.404, 10.849], [3.967, 4.629, 5.254], [7.546, 1.38, 7.825], [0.984, 8.976, 9.126], [7.401, 9.824, 12.634], [3.644, 0.997, 6.736], [3.87, 9.921, 6.306], [9.304, 4.615, 6.297], [5.754, 4.638, 11.201], [1.226, 3.705, 5.546], [9.015, 5.796, 9.578], [8.869, 3.49, 11.602], [8.76, 9.914, 6.479], [3.258, 1.998, 5.49], [10.493, 10.073, 9.776], [5.581, 8.281, 10.509], [5.916, 2.424, 9.549], [8.929, 6.252, 14.807], [7.272, 10.099, 10.94], [2.073, 2.758, 8.413], [2.912, 4.315, 17.45], [3.01, 8.516, 21.335], [8.241, 3.08, 17.822], [0.331, 4.643, 14.385], [1.258, 7.401, 21.62], [10.147, 4.344, 17.092], [2.996, 9.512, 17.42], [1.175, 4.543, 19.211], [10.093, 9.577, 17.544], [8.514, 8.654, 15.804], [4.842, 1.887, 19.416], [2.842, 6.943, 17.533], [3.09, 0.422, 19.026], [2.987, 5.669, 19.058], [6.43, 9.55, 17.432], [10.008, 9.988, 22.723], [8.257, 3.586, 23.149], [4.756, 3.585, 23.156], [9.954, 1.786, 17.643], [8.26, 0.78, 23.098], [1.26, 8.84, 23.147], [4.756, 7.104, 19.371], [3.074, 1.803, 17.544], [1.19, 7.137, 19.466], [10.007, 8.516, 21.334], [8.257, 8.838, 23.149], [4.758, 6.029, 23.099], [3.009, 4.736, 22.725], [10.005, 0.739, 21.138], [3.01, 9.985, 22.726], [1.255, 6.03, 23.092], [8.407, 4.595, 19.176], [1.254, 0.781, 23.096], [10.06, 0.42, 19.098], [10.05, 5.746, 19.042], [9.924, 7.026, 17.449], [6.508, 9.986, 22.725], [3.01, 3.266, 21.334], [8.256, 2.15, 21.623], [8.221, 9.932, 19.269], [6.504, 3.267, 21.336], [3.01, 0.739, 21.143], [4.758, 8.837, 23.152], [1.385, 2.961, 17.804], [6.503, 5.99, 21.143], [4.757, 9.828, 19.235], [6.506, 8.518, 21.333], [1.278, 1.824, 19.488], [10.008, 5.988, 21.139], [8.257, 7.401, 21.623], [6.506, 4.735, 22.727], [1.333, 8.409, 17.799], [6.626, 4.297, 17.49], [8.151, 8.489, 17.873], [8.281, 7.14, 19.487], [4.711, 8.299, 17.611], [1.261, 3.588, 23.149], [3.009, 5.989, 21.142], [4.761, 0.78, 23.101], [6.591, 1.797, 17.29], [8.259, 6.027, 23.093], [4.753, 3.212, 17.583], [6.542, 5.72, 18.981], [10.009, 3.264, 21.334], [4.758, 7.399, 21.624], [1.26, 2.15, 21.622], [10.009, 4.736, 22.722], [6.64, 7.04, 17.459], [6.426, 0.513, 18.973], [3.611, 9.261, 12.009], [4.757, 2.149, 21.626], [6.506, 0.741, 21.141], [8.136, 1.937, 19.475], [9.796, 0.4, 15.396], [9.805, 7.477, 15.748], [6.528, 2.319, 14.82], [3.189, 9.805, 9.821], [4.756, 4.619, 19.108], [0.993, 2.608, 15.739], [9.248, 7.772, 11.718], [0.514, 0.21, 13.214], [8.799, 2.956, 15.435], [0.932, 8.008, 15.469], [4.766, 3.649, 15.616], [3.244, 5.6, 15.484], [1.645, 8.526, 13.246], [1.33, 9.814, 19.305], [6.707, 7.381, 14.905], [4.567, 7.656, 15.699]]}, "run_times": ["melt and quench of 2 cells with the learned potential PET-MAD, 64 runs (161 atoms): 2,512 to 5,317 s each on 4 vCPUs (AMD EPYC, Intel Xeon).", "r²SCAN relaxation, 128 runs (161 atoms): 124 to 1,238 s each on 16 vCPUs (AMD EPYC, Intel Xeon).", "HSE06 single point, 4 runs (161 atoms): 548 to 778 s each on 16 vCPUs (AMD EPYC, Intel Xeon)."]}